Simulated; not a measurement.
{"material": "amorphous Zn₀.₉Y₀.₁O₁.₀₅ on 4H-SiC", "family": "amorphous insulators on GaN and silicon carbide", "design": {"channel": "4H-SiC", "host": "Zn", "guest": "Y", "share": 0.1, "nitrogen": 0}, "what": "one periodic stack of amorphous Zn₀.₉Y₀.₁O₁.₀₅ and 4H-SiC(0001), with two interfaces", "formula": "Y6Zn55C120H24O76Si120", "method": "Quenched from the melt with the learned potential PET-MAD, and partly relaxed in r²SCAN with the channel's inner planes held. The barriers use this stack's line-up, HSE06 edges for the channel, and dielectric-dependent PBE0 edges for the vibrating glass. The channel is two mirrored halves, whose backs are capped with hydrogen and face each other across a gap.", "check_against_measurements": {"summary": "Barriers for holes were compared with 18 photoemission values from three groups, mostly of simple oxides on GaN. A change of insulator within one group's values was 0.63 eV off, against 1.03 eV for predicting no change, but among the metal oxides alone it was hardly better than predicting no change. Barriers for electrons failed the same check (1.6 eV off, no better than no change), and oxynitrides, the interface's own dipole and the other properties are unchecked.", "properties": {"barrier for holes": {"bar": "missed, with an error in a change of 0.63 eV, where 0.5 was allowed and predicting no change gives 1.03", "least_change_taken_as_resolved": "0.65 eV"}}, "failed": {"barrier for electrons": "an error in a change of 1.63 eV, against a bar of 0.50 and 1.60 for predicting no change"}}, "known_limit": "Against 12 measured cases on GaN and SiC, ten of this method's conduction edges were within about 0.8 eV, as often high as low. MgO's was about 3 eV too low, and that of an oxide of Al and Ti 1.5 eV too high. So a change in the barrier for electrons between insulators was no better than predicting none.", "caveats": ["By our own rule, a cell is partly crystallised if its cations' strongest Bragg peak is over half a perfect crystal's. Glassy ones have 0.15 to 0.4 of it, and some lie between.", "The hybrid's gaps of these glasses can miss those of real films by about 2 eV either way. Silica's is 9.9 eV against a measured 8.9 (Afanas'ev and Stesmans, 2000), and MgO's barriers on GaN are 2.3 eV for holes and 0.1 for electrons, against a measured 1.2 and 2.8 (Supardan and colleagues, 2019)."], "quench_ps": 14.7, "partly_crystallised": false, "strongest_bragg_peak_of_the_cations": 0.366, "barriers_ev": {"electrons": -2.318, "holes": 2.394}, "r2scan_gap_at_one_k_point_ev": 0.45, "largest_force_left_ev_angstrom": 0.109, "structure_from_learned_potential": {"lattice_angstrom": [[9.228, 5.328, 0.0], [-9.228, 5.328, 0.0], [0.0, 0.0, 47.955]], "sites_fractional": [["Si", 0.0036, 0.5028, 0.5718], ["Si", 0.167, 0.835, 0.5716], ["Si", 0.0011, 0.0015, 0.5724], ["Si", 0.1681, 0.3346, 0.572], ["Si", 0.3355, 0.6702, 0.5717], ["Si", 0.3352, 0.1688, 0.5724], ["Si", 0.5005, 0.503, 0.5716], ["Si", 0.6691, 0.8361, 0.5711], ["Si", 0.5035, 0.0031, 0.5727], ["Si", 0.6688, 0.3351, 0.5721], ["Si", 0.8321, 0.6686, 0.572], ["Si", 0.8346, 0.1687, 0.5717], ["C", 0.1689, 0.6691, 0.5583], ["C", 0.3355, 0.0026, 0.5591], ["C", 0.1683, 0.1679, 0.5591], ["C", 0.3335, 0.5017, 0.5585], ["C", 0.5017, 0.836, 0.5587], ["C", 0.5012, 0.3354, 0.5591], ["C", 0.6663, 0.6681, 0.5582], ["C", 0.8359, 0.0023, 0.5585], ["C", 0.6684, 0.1689, 0.5585], ["C", 0.8353, 0.5017, 0.559], ["C", 0.0, 0.8353, 0.5586], ["C", 0.0019, 0.3351, 0.5588], ["Si", 0.167, 0.667, 0.5191], ["Si", 0.3338, 0.0006, 0.5195], ["Si", 0.1669, 0.1667, 0.5194], ["Si", 0.3332, 0.5003, 0.5192], ["Si", 0.5, 0.8338, 0.5193], ["Si", 0.5001, 0.3335, 0.5194], ["Si", 0.6665, 0.6668, 0.519], ["Si", 0.8338, 0.0003, 0.5192], ["Si", 0.6668, 0.167, 0.5193], ["Si", 0.8337, 0.5002, 0.5194], ["Si", 0.9998, 0.8338, 0.5193], ["Si", 0.0003, 0.3337, 0.5193], ["C", 0.1667, 0.5, 0.5059], ["C", 0.3333, 0.8333, 0.5059], ["C", 0.1667, 1.0, 0.5059], ["C", 0.3333, 0.3333, 0.5059], ["C", 0.5, 0.6667, 0.5059], ["C", 0.5, 0.1667, 0.5059], ["C", 0.6667, 0.5, 0.5059], ["C", 0.8333, 0.8333, 0.5059], ["C", 0.6667, 1.0, 0.5059], ["C", 0.8333, 0.3333, 0.5059], ["C", 0.0, 0.6667, 0.5059], ["C", 0.0, 0.1667, 0.5059], ["Si", 0.1667, 0.5, 0.4664], ["Si", 0.3333, 0.8333, 0.4664], ["Si", 0.1667, 1.0, 0.4664], ["Si", 0.3333, 0.3333, 0.4664], ["Si", 0.5, 0.6667, 0.4664], ["Si", 0.5, 0.1667, 0.4664], ["Si", 0.6667, 0.5, 0.4664], ["Si", 0.8333, 0.8333, 0.4664], ["Si", 0.6667, 1.0, 0.4664], ["Si", 0.8333, 0.3333, 0.4664], ["Si", 0.0, 0.6667, 0.4664], ["Si", 0.0, 0.1667, 0.4664], ["C", 0.1667, 0.6667, 0.4533], ["C", 0.3333, 0.0, 0.4533], ["C", 0.1667, 0.1667, 0.4533], ["C", 0.3333, 0.5, 0.4533], ["C", 0.5, 0.8333, 0.4533], ["C", 0.5, 0.3333, 0.4533], ["C", 0.6667, 0.6667, 0.4533], ["C", 0.8333, 0.0, 0.4533], ["C", 0.6667, 0.1667, 0.4533], ["C", 0.8333, 0.5, 0.4533], ["C", 0.0, 0.8333, 0.4533], ["C", 0.0, 0.3333, 0.4533], ["Si", 0.1667, 0.6667, 0.4139], ["Si", 0.3333, 0.0, 0.4139], ["Si", 0.1667, 0.1667, 0.4139], ["Si", 0.3333, 0.5, 0.4139], ["Si", 0.5, 0.8333, 0.4139], ["Si", 0.5, 0.3333, 0.4139], ["Si", 0.6667, 0.6667, 0.4139], ["Si", 0.8333, 0.0, 0.4139], ["Si", 0.6667, 0.1667, 0.4139], ["Si", 0.8333, 0.5, 0.4139], ["Si", 0.0, 0.8333, 0.4139], ["Si", 0.0, 0.3333, 0.4139], ["C", 1.0, 0.5, 0.4009], ["C", 0.1667, 0.8333, 0.4009], ["C", 0.0, 0.0, 0.4009], ["C", 0.1667, 0.3333, 0.4009], ["C", 0.3333, 0.6667, 0.4009], ["C", 0.3333, 0.1667, 0.4009], ["C", 0.5, 0.5, 0.4009], ["C", 0.6667, 0.8333, 0.4009], ["C", 0.5, 1.0, 0.4009], ["C", 0.6667, 0.3333, 0.4009], ["C", 0.8333, 0.6667, 0.4009], ["C", 0.8333, 0.1667, 0.4009], ["Si", 1.0, 0.5, 0.3614], ["Si", 0.1667, 0.8333, 0.3614], ["Si", 0.0, 0.0, 0.3614], ["Si", 0.1667, 0.3333, 0.3614], ["Si", 0.3333, 0.6667, 0.3614], ["Si", 0.3333, 0.1667, 0.3614], ["Si", 0.5, 0.5, 0.3614], ["Si", 0.6667, 0.8333, 0.3614], ["Si", 0.5, 1.0, 0.3614], ["Si", 0.6667, 0.3333, 0.3614], ["Si", 0.8333, 0.6667, 0.3614], ["Si", 0.8333, 0.1667, 0.3614], ["C", 0.1667, 0.6667, 0.3483], ["C", 0.3333, 0.0, 0.3483], ["C", 0.1667, 0.1667, 0.3483], ["C", 0.3333, 0.5, 0.3483], ["C", 0.5, 0.8333, 0.3483], ["C", 0.5, 0.3333, 0.3483], ["C", 0.6667, 0.6667, 0.3483], ["C", 0.8333, 0.0, 0.3483], ["C", 0.6667, 0.1667, 0.3483], ["C", 0.8333, 0.5, 0.3483], ["C", 0.0, 0.8333, 0.3483], ["C", 0.0, 0.3333, 0.3483], ["H", 0.1667, 0.6667, 0.326], ["H", 0.3333, 0.0, 0.326], ["H", 0.1667, 0.1667, 0.326], ["H", 0.3333, 0.5, 0.326], ["H", 0.5, 0.8333, 0.326], ["H", 0.5, 0.3333, 0.326], ["H", 0.6667, 0.6667, 0.326], ["H", 0.8333, 0.0, 0.326], ["H", 0.6667, 0.1667, 0.326], ["H", 0.8333, 0.5, 0.326], ["H", 0.0, 0.8333, 0.326], ["H", 0.0, 0.3333, 0.326], ["Si", 0.9965, 0.4957, 0.0001], ["Si", 0.1662, 0.8341, 0.9998], ["Si", 0.9983, 0.9995, 0.9976], ["Si", 0.1681, 0.335, 0.9996], ["Si", 0.3309, 0.6653, 0.0006], ["Si", 0.3314, 0.1681, 0.9994], ["Si", 0.5009, 0.5042, 0.9998], ["Si", 0.6677, 0.8338, 0.9997], ["Si", 0.4995, 0.9993, 0.0005], ["Si", 0.6633, 0.3293, 0.0005], ["Si", 0.8329, 0.666, 0.9999], ["Si", 0.834, 0.1656, 0.0012], ["C", 0.1634, 0.6653, 0.0129], ["C", 0.3325, 0.0012, 0.0128], ["C", 0.1641, 0.1653, 0.0122], ["C", 0.3335, 0.5006, 0.0135], ["C", 0.4997, 0.8323, 0.0129], ["C", 0.4981, 0.3343, 0.0126], ["C", 0.6675, 0.6676, 0.0132], ["C", 0.8339, 0.9983, 0.013], ["C", 0.6658, 0.1648, 0.0139], ["C", 0.8314, 0.4983, 0.013], ["C", 0.9996, 0.8344, 0.0123], ["C", 0.0011, 0.3335, 0.0134], ["Si", 0.1659, 0.6663, 0.0524], ["Si", 0.333, 0.0005, 0.0523], ["Si", 0.1658, 0.166, 0.0519], ["Si", 0.3334, 0.5, 0.0525], ["Si", 0.5003, 0.8332, 0.0524], ["Si", 0.4994, 0.3335, 0.0522], ["Si", 0.6668, 0.6668, 0.0524], ["Si", 0.8337, 0.9994, 0.0523], ["Si", 0.6664, 0.1663, 0.0528], ["Si", 0.8331, 0.4998, 0.0524], ["Si", 0.9999, 0.834, 0.052], ["Si", 0.0005, 0.3336, 0.0526], ["C", 0.1667, 0.5, 0.0655], ["C", 0.3333, 0.8333, 0.0655], ["C", 0.1667, 1.0, 0.0655], ["C", 0.3333, 0.3333, 0.0655], ["C", 0.5, 0.6667, 0.0655], ["C", 0.5, 0.1667, 0.0655], ["C", 0.6667, 0.5, 0.0655], ["C", 0.8333, 0.8333, 0.0655], ["C", 0.6667, 1.0, 0.0655], ["C", 0.8333, 0.3333, 0.0655], ["C", 0.0, 0.6667, 0.0655], ["C", 0.0, 0.1667, 0.0655], ["Si", 0.1667, 0.5, 0.105], ["Si", 0.3333, 0.8333, 0.105], ["Si", 0.1667, 1.0, 0.105], ["Si", 0.3333, 0.3333, 0.105], ["Si", 0.5, 0.6667, 0.105], ["Si", 0.5, 0.1667, 0.105], ["Si", 0.6667, 0.5, 0.105], ["Si", 0.8333, 0.8333, 0.105], ["Si", 0.6667, 1.0, 0.105], ["Si", 0.8333, 0.3333, 0.105], ["Si", 0.0, 0.6667, 0.105], ["Si", 0.0, 0.1667, 0.105], ["C", 0.1667, 0.6667, 0.1182], ["C", 0.3333, 0.0, 0.1182], ["C", 0.1667, 0.1667, 0.1182], ["C", 0.3333, 0.5, 0.1182], ["C", 0.5, 0.8333, 0.1182], ["C", 0.5, 0.3333, 0.1182], ["C", 0.6667, 0.6667, 0.1182], ["C", 0.8333, 0.0, 0.1182], ["C", 0.6667, 0.1667, 0.1182], ["C", 0.8333, 0.5, 0.1182], ["C", 0.0, 0.8333, 0.1182], ["C", 0.0, 0.3333, 0.1182], ["Si", 0.1667, 0.6667, 0.1575], ["Si", 0.3333, 0.0, 0.1575], ["Si", 0.1667, 0.1667, 0.1575], ["Si", 0.3333, 0.5, 0.1575], ["Si", 0.5, 0.8333, 0.1575], ["Si", 0.5, 0.3333, 0.1575], ["Si", 0.6667, 0.6667, 0.1575], ["Si", 0.8333, 0.0, 0.1575], ["Si", 0.6667, 0.1667, 0.1575], ["Si", 0.8333, 0.5, 0.1575], ["Si", 0.0, 0.8333, 0.1575], ["Si", 0.0, 0.3333, 0.1575], ["C", 1.0, 0.5, 0.1705], ["C", 0.1667, 0.8333, 0.1705], ["C", 0.0, 0.0, 0.1705], ["C", 0.1667, 0.3333, 0.1705], ["C", 0.3333, 0.6667, 0.1705], ["C", 0.3333, 0.1667, 0.1705], ["C", 0.5, 0.5, 0.1705], ["C", 0.6667, 0.8333, 0.1705], ["C", 0.5, 1.0, 0.1705], ["C", 0.6667, 0.3333, 0.1705], ["C", 0.8333, 0.6667, 0.1705], ["C", 0.8333, 0.1667, 0.1705], ["Si", 1.0, 0.5, 0.21], ["Si", 0.1667, 0.8333, 0.21], ["Si", 0.0, 0.0, 0.21], ["Si", 0.1667, 0.3333, 0.21], ["Si", 0.3333, 0.6667, 0.21], ["Si", 0.3333, 0.1667, 0.21], ["Si", 0.5, 0.5, 0.21], ["Si", 0.6667, 0.8333, 0.21], ["Si", 0.5, 1.0, 0.21], ["Si", 0.6667, 0.3333, 0.21], ["Si", 0.8333, 0.6667, 0.21], ["Si", 0.8333, 0.1667, 0.21], ["C", 0.1667, 0.6667, 0.2232], ["C", 0.3333, 0.0, 0.2232], ["C", 0.1667, 0.1667, 0.2232], ["C", 0.3333, 0.5, 0.2232], ["C", 0.5, 0.8333, 0.2232], ["C", 0.5, 0.3333, 0.2232], ["C", 0.6667, 0.6667, 0.2232], ["C", 0.8333, 0.0, 0.2232], ["C", 0.6667, 0.1667, 0.2232], ["C", 0.8333, 0.5, 0.2232], ["C", 0.0, 0.8333, 0.2232], ["C", 0.0, 0.3333, 0.2232], ["H", 0.1667, 0.6667, 0.2455], ["H", 0.3333, 0.0, 0.2455], ["H", 0.1667, 0.1667, 0.2455], ["H", 0.3333, 0.5, 0.2455], ["H", 0.5, 0.8333, 0.2455], ["H", 0.5, 0.3333, 0.2455], ["H", 0.6667, 0.6667, 0.2455], ["H", 0.8333, 0.0, 0.2455], ["H", 0.6667, 0.1667, 0.2455], ["H", 0.8333, 0.5, 0.2455], ["H", 0.0, 0.8333, 0.2455], ["H", 0.0, 0.3333, 0.2455], ["Zn", 0.6391, 0.5295, 0.8989], ["Zn", 0.5238, 0.3827, 0.7207], ["O", 0.7942, 0.2334, 0.9177], ["Zn", 0.3945, 0.3659, 0.8668], ["O", 0.391, 0.1714, 0.7171], ["Zn", 0.3489, 0.3449, 0.9458], ["Zn", 0.0769, 0.0915, 0.9278], ["Zn", 0.3347, 0.0083, 0.9467], ["O", 0.5973, 0.1404, 0.8547], ["Y", 0.2496, 0.4857, 0.8992], ["Zn", 0.5179, 0.2469, 0.8383], ["O", 0.7224, 0.4072, 0.7204], ["Zn", 0.2008, 0.0999, 0.7332], ["Y", 0.9757, 0.1123, 0.694], ["O", 0.0172, 0.5111, 0.606], ["O", 0.4385, 0.8649, 0.699], ["O", 0.4986, 0.5153, 0.9656], ["O", 0.7649, 0.9365, 0.7176], ["O", 0.2888, 0.8615, 0.8626], ["Zn", 0.4792, 0.9368, 0.8436], ["O", 0.1756, 0.1764, 0.6675], ["O", 0.2133, 0.0874, 0.7767], ["Zn", 0.4519, 0.0241, 0.7233], ["Zn", 0.7372, 0.4434, 0.6792], ["Zn", 0.3884, 0.2593, 0.7782], ["O", 0.8608, 0.4092, 0.6562], ["O", 0.469, 0.1101, 0.6562], ["O", 0.499, 0.5059, 0.6059], ["Zn", 0.6638, 0.1486, 0.9476], ["O", 0.5079, 0.0106, 0.6067], ["Zn", 0.9786, 0.6106, 0.8946], ["Zn", 0.0432, 0.806, 0.6893], ["O", 0.3217, 0.8702, 0.7517], ["Zn", 0.3856, 0.7708, 0.7823], ["Zn", 0.0994, 0.3941, 0.7385], ["O", 0.2198, 0.5563, 0.6643], ["O", 0.8333, 0.6622, 0.9657], ["O", 0.1645, 0.8343, 0.6054], ["O", 0.2796, 0.4531, 0.8568], ["Zn", 0.4947, 0.687, 0.9469], ["Zn", 0.6936, 0.9607, 0.7538], ["Zn", 0.0244, 0.4668, 0.6808], ["O", 0.7522, 0.6498, 0.8086], ["O", 0.865, 0.4402, 0.8138], ["O", 0.9537, 0.3031, 0.7062], ["O", 0.088, 0.9642, 0.9016], ["Zn", 0.9796, 0.2919, 0.9416], ["Y", 0.7179, 0.4766, 0.7789], ["Zn", 0.5842, 0.1026, 0.7877], ["O", 0.927, 0.9489, 0.8414], ["Zn", 0.2714, 0.0277, 0.882], ["O", 0.662, 0.3201, 0.9666], ["Y", 0.9746, 0.6568, 0.6329], ["O", 0.9523, 0.6909, 0.8612], ["Zn", 0.3719, 0.563, 0.6897], ["O", 0.2962, 0.1673, 0.8516], ["Zn", 0.5122, 0.6795, 0.6238], ["O", 0.445, 0.7151, 0.909], ["O", 0.9883, 0.9886, 0.963], ["Zn", 0.8788, 0.2662, 0.8098], ["O", 0.8352, 0.1649, 0.9677], ["O", 0.1727, 0.3376, 0.9657], ["O", 0.1691, 0.3336, 0.6065], ["Zn", 0.2633, 0.72, 0.7251], ["O", 0.6313, 0.1058, 0.7466], ["Zn", 0.9351, 0.7913, 0.7883], ["Zn", 0.5164, 0.3568, 0.6257], ["O", 0.1679, 0.832, 0.6582], ["O", 0.4177, 0.9393, 0.8053], ["O", 0.101, 0.2702, 0.9141], ["Zn", 0.6106, 0.7857, 0.8843], ["O", 0.991, 0.4897, 0.9651], ["O", 0.0385, 0.9469, 0.713], ["O", 0.3351, 0.1734, 0.6076], ["Zn", 0.7865, 0.549, 0.8397], ["O", 0.3247, 0.6648, 0.9665], ["Zn", 0.821, 0.8114, 0.9439], ["O", 0.0791, 0.6467, 0.7052], ["Zn", 0.6282, 0.8956, 0.685], ["O", 0.8865, 0.9338, 0.7752], ["Zn", 0.1592, 0.6636, 0.9489], ["O", 0.5052, 0.4405, 0.7622], ["Zn", 0.9235, 0.572, 0.7304], ["Zn", 0.0419, 0.1336, 0.7772], ["Zn", 0.3431, 0.8217, 0.8999], ["Y", 0.6868, 0.1834, 0.6367], ["Zn", 0.1059, 0.1223, 0.8371], ["Zn", 0.1649, 0.1722, 0.6273], ["Zn", 0.178, 0.4998, 0.6245], ["O", 0.2895, 0.5551, 0.7294], ["Zn", 0.0444, 0.5604, 0.7905], ["Zn", 0.4812, 0.6043, 0.7479], ["O", 0.4018, 0.0188, 0.9101], ["O", 0.7465, 0.0752, 0.7983], ["Zn", 0.3657, 0.1917, 0.6743], ["O", 0.6694, 0.8295, 0.9654], ["O", 0.545, 0.4031, 0.6654], ["O", 0.0016, 0.0115, 0.607], ["O", 0.4983, 0.0028, 0.9665], ["Zn", 0.6881, 0.2001, 0.8873], ["O", 0.1753, 0.8366, 0.9655], ["O", 0.0945, 0.2079, 0.7394], ["Zn", 0.926, 0.8569, 0.8766], ["O", 0.1514, 0.63, 0.9092], ["Zn", 0.8106, 0.4848, 0.9477], ["O", 0.673, 0.8387, 0.6052], ["O", 0.6015, 0.4373, 0.8594], ["O", 0.5332, 0.563, 0.7105], ["O", 0.9484, 0.4363, 0.7575], ["Zn", 0.2561, 0.9339, 0.7837], ["Zn", 0.6513, 0.6271, 0.6749], ["O", 0.8474, 0.6673, 0.6732], ["O", 0.4266, 0.4279, 0.9081], ["Zn", 0.83, 0.9962, 0.625], ["Zn", 0.2994, 0.7739, 0.6693], ["O", 0.7526, 0.7591, 0.9038], ["O", 0.6638, 0.3309, 0.6064], ["O", 0.5648, 0.7742, 0.7727], ["O", 0.3274, 0.1699, 0.9647], ["O", 0.8554, 0.6748, 0.7527], ["O", 0.8298, 0.1639, 0.6057], ["O", 0.7868, 0.0474, 0.6616], ["O", 0.5861, 0.8354, 0.8488], ["O", 0.2333, 0.5844, 0.7947], ["Zn", 0.1289, 0.7766, 0.8393], ["Y", 0.7282, 0.8626, 0.8135], ["Zn", 0.8598, 0.8406, 0.7354], ["Zn", 0.2199, 0.4509, 0.8205], ["O", 0.34, 0.668, 0.6061], ["Zn", 0.3289, 0.9836, 0.6274], ["O", 0.0664, 0.2503, 0.8115], ["O", 0.5497, 0.2616, 0.7983], ["O", 0.0885, 0.763, 0.8007], ["Zn", 0.7918, 0.2708, 0.7295], ["O", 0.5355, 0.7107, 0.6635], ["O", 0.8299, 0.6696, 0.6056], ["O", 0.794, 0.5021, 0.9095]]}, "structure_after_r2scan": {"lattice_angstrom": [[9.228, 5.328, 0.0], [-9.228, 5.328, 0.0], [0.0, 0.0, 47.955]], "sites_fractional": [["Si", 0.0026, 0.5015, 0.5714], ["Si", 0.166, 0.8333, 0.5713], ["Si", 0.0005, 0.0, 0.572], ["Si", 0.1673, 0.3332, 0.5717], ["Si", 0.3346, 0.669, 0.5714], ["Si", 0.3344, 0.1673, 0.572], ["Si", 0.4998, 0.5018, 0.5713], ["Si", 0.6682, 0.8346, 0.5708], ["Si", 0.5025, 0.0012, 0.5721], ["Si", 0.6683, 0.3337, 0.5717], ["Si", 0.8316, 0.6674, 0.5716], ["Si", 0.8339, 0.1672, 0.5713], ["C", 0.1681, 0.6679, 0.5582], ["C", 0.3346, 0.0012, 0.559], ["C", 0.1678, 0.1668, 0.5591], ["C", 0.3328, 0.5006, 0.5585], ["C", 0.501, 0.8347, 0.5585], ["C", 0.5007, 0.3342, 0.5591], ["C", 0.6659, 0.667, 0.5581], ["C", 0.8352, 0.0011, 0.5584], ["C", 0.6678, 0.1677, 0.5584], ["C", 0.8345, 0.5005, 0.5588], ["C", 0.9995, 0.8341, 0.5585], ["C", 0.0012, 0.3338, 0.5587], ["Si", 0.1669, 0.6668, 0.519], ["Si", 0.3336, 0.0003, 0.5193], ["Si", 0.1668, 0.1664, 0.5193], ["Si", 0.333, 0.5001, 0.5191], ["Si", 0.4999, 0.8335, 0.5191], ["Si", 0.5, 0.3333, 0.5193], ["Si", 0.6664, 0.6666, 0.5189], ["Si", 0.8337, 1.0, 0.519], ["Si", 0.6668, 0.1668, 0.5191], ["Si", 0.8336, 0.4999, 0.5193], ["Si", 0.9997, 0.8335, 0.5192], ["Si", 0.0001, 0.3334, 0.5192], ["C", 0.1667, 0.5, 0.5059], ["C", 0.3333, 0.8333, 0.5059], ["C", 0.1667, 1.0, 0.5059], ["C", 0.3333, 0.3333, 0.5059], ["C", 0.5, 0.6667, 0.5059], ["C", 0.5, 0.1667, 0.5059], ["C", 0.6667, 0.5, 0.5059], ["C", 0.8333, 0.8333, 0.5059], ["C", 0.6667, 1.0, 0.5059], ["C", 0.8333, 0.3333, 0.5059], ["C", 0.0, 0.6667, 0.5059], ["C", 0.0, 0.1667, 0.5059], ["Si", 0.1667, 0.5, 0.4664], ["Si", 0.3333, 0.8333, 0.4664], ["Si", 0.1667, 1.0, 0.4664], ["Si", 0.3333, 0.3333, 0.4664], ["Si", 0.5, 0.6667, 0.4664], ["Si", 0.5, 0.1667, 0.4664], ["Si", 0.6667, 0.5, 0.4664], ["Si", 0.8333, 0.8333, 0.4664], ["Si", 0.6667, 1.0, 0.4664], ["Si", 0.8333, 0.3333, 0.4664], ["Si", 0.0, 0.6667, 0.4664], ["Si", 0.0, 0.1667, 0.4664], ["C", 0.1667, 0.6667, 0.4533], ["C", 0.3333, 0.0, 0.4533], ["C", 0.1667, 0.1667, 0.4533], ["C", 0.3333, 0.5, 0.4533], ["C", 0.5, 0.8333, 0.4533], ["C", 0.5, 0.3333, 0.4533], ["C", 0.6667, 0.6667, 0.4533], ["C", 0.8333, 0.0, 0.4533], ["C", 0.6667, 0.1667, 0.4533], ["C", 0.8333, 0.5, 0.4533], ["C", 0.0, 0.8333, 0.4533], ["C", 0.0, 0.3333, 0.4533], ["Si", 0.1667, 0.6667, 0.4139], ["Si", 0.3333, 0.0, 0.4139], ["Si", 0.1667, 0.1667, 0.4139], ["Si", 0.3333, 0.5, 0.4139], ["Si", 0.5, 0.8333, 0.4139], ["Si", 0.5, 0.3333, 0.4139], ["Si", 0.6667, 0.6667, 0.4139], ["Si", 0.8333, 0.0, 0.4139], ["Si", 0.6667, 0.1667, 0.4139], ["Si", 0.8333, 0.5, 0.4139], ["Si", 0.0, 0.8333, 0.4139], ["Si", 0.0, 0.3333, 0.4139], ["C", 1.0, 0.5, 0.4009], ["C", 0.1667, 0.8333, 0.4009], ["C", 0.0, 0.0, 0.4009], ["C", 0.1667, 0.3333, 0.4009], ["C", 0.3333, 0.6667, 0.4009], ["C", 0.3333, 0.1667, 0.4009], ["C", 0.5, 0.5, 0.4009], ["C", 0.6667, 0.8333, 0.4009], ["C", 0.5, 1.0, 0.4009], ["C", 0.6667, 0.3333, 0.4009], ["C", 0.8333, 0.6667, 0.4009], ["C", 0.8333, 0.1667, 0.4009], ["Si", 1.0, 0.5, 0.3614], ["Si", 0.1667, 0.8333, 0.3614], ["Si", 0.0, 0.0, 0.3614], ["Si", 0.1667, 0.3333, 0.3614], ["Si", 0.3333, 0.6667, 0.3614], ["Si", 0.3333, 0.1667, 0.3614], ["Si", 0.5, 0.5, 0.3614], ["Si", 0.6667, 0.8333, 0.3614], ["Si", 0.5, 1.0, 0.3614], ["Si", 0.6667, 0.3333, 0.3614], ["Si", 0.8333, 0.6667, 0.3614], ["Si", 0.8333, 0.1667, 0.3614], ["C", 0.1667, 0.6667, 0.3483], ["C", 0.3333, 0.0, 0.3483], ["C", 0.1667, 0.1667, 0.3483], ["C", 0.3333, 0.5, 0.3483], ["C", 0.5, 0.8333, 0.3483], ["C", 0.5, 0.3333, 0.3483], ["C", 0.6667, 0.6667, 0.3483], ["C", 0.8333, 0.0, 0.3483], ["C", 0.6667, 0.1667, 0.3483], ["C", 0.8333, 0.5, 0.3483], ["C", 0.0, 0.8333, 0.3483], ["C", 0.0, 0.3333, 0.3483], ["H", 0.1667, 0.6667, 0.326], ["H", 0.3333, 0.0, 0.326], ["H", 0.1667, 0.1667, 0.326], ["H", 0.3333, 0.5, 0.326], ["H", 0.5, 0.8333, 0.326], ["H", 0.5, 0.3333, 0.326], ["H", 0.6667, 0.6667, 0.326], ["H", 0.8333, 0.0, 0.326], ["H", 0.6667, 0.1667, 0.326], ["H", 0.8333, 0.5, 0.326], ["H", 0.0, 0.8333, 0.326], ["H", 0.0, 0.3333, 0.326], ["Si", 0.996, 0.4944, 0.0002], ["Si", 0.1657, 0.8332, 0.9996], ["Si", 0.998, 0.9987, 0.9978], ["Si", 0.1677, 0.3342, 0.9995], ["Si", 0.3307, 0.6645, 0.0006], ["Si", 0.3308, 0.1664, 0.9994], ["Si", 0.501, 0.5035, 0.9997], ["Si", 0.6675, 0.8336, 0.9998], ["Si", 0.4995, 0.9981, 0.0004], ["Si", 0.6623, 0.3278, 0.0003], ["Si", 0.8327, 0.6653, 0.9999], ["Si", 0.8338, 0.1647, 0.0014], ["C", 0.1632, 0.6646, 0.0126], ["C", 0.3323, 0.0001, 0.0126], ["C", 0.1642, 0.1649, 0.012], ["C", 0.3333, 0.4998, 0.0133], ["C", 0.4993, 0.8314, 0.0128], ["C", 0.4977, 0.3333, 0.0123], ["C", 0.6676, 0.6672, 0.013], ["C", 0.8337, 0.9979, 0.013], ["C", 0.6655, 0.1641, 0.0137], ["C", 0.8307, 0.4972, 0.0127], ["C", 0.9995, 0.8335, 0.0122], ["C", 0.0009, 0.3326, 0.0133], ["Si", 0.1657, 0.6661, 0.0524], ["Si", 0.333, 0.0002, 0.0523], ["Si", 0.1657, 0.1659, 0.052], ["Si", 0.3333, 0.4998, 0.0525], ["Si", 0.5002, 0.8329, 0.0524], ["Si", 0.4993, 0.3333, 0.0522], ["Si", 0.6667, 0.6668, 0.0524], ["Si", 0.8336, 0.9991, 0.0523], ["Si", 0.6663, 0.166, 0.0527], ["Si", 0.8328, 0.4995, 0.0524], ["Si", 0.9999, 0.8338, 0.052], ["Si", 0.0006, 0.3334, 0.0526], ["C", 0.1667, 0.5, 0.0655], ["C", 0.3333, 0.8333, 0.0655], ["C", 0.1667, 1.0, 0.0655], ["C", 0.3333, 0.3333, 0.0655], ["C", 0.5, 0.6667, 0.0655], ["C", 0.5, 0.1667, 0.0655], ["C", 0.6667, 0.5, 0.0655], ["C", 0.8333, 0.8333, 0.0655], ["C", 0.6667, 1.0, 0.0655], ["C", 0.8333, 0.3333, 0.0655], ["C", 0.0, 0.6667, 0.0655], ["C", 0.0, 0.1667, 0.0655], ["Si", 0.1667, 0.5, 0.105], ["Si", 0.3333, 0.8333, 0.105], ["Si", 0.1667, 1.0, 0.105], ["Si", 0.3333, 0.3333, 0.105], ["Si", 0.5, 0.6667, 0.105], ["Si", 0.5, 0.1667, 0.105], ["Si", 0.6667, 0.5, 0.105], ["Si", 0.8333, 0.8333, 0.105], ["Si", 0.6667, 1.0, 0.105], ["Si", 0.8333, 0.3333, 0.105], ["Si", 0.0, 0.6667, 0.105], ["Si", 0.0, 0.1667, 0.105], ["C", 0.1667, 0.6667, 0.1182], ["C", 0.3333, 0.0, 0.1182], ["C", 0.1667, 0.1667, 0.1182], ["C", 0.3333, 0.5, 0.1182], ["C", 0.5, 0.8333, 0.1182], ["C", 0.5, 0.3333, 0.1182], ["C", 0.6667, 0.6667, 0.1182], ["C", 0.8333, 0.0, 0.1182], ["C", 0.6667, 0.1667, 0.1182], ["C", 0.8333, 0.5, 0.1182], ["C", 0.0, 0.8333, 0.1182], ["C", 0.0, 0.3333, 0.1182], ["Si", 0.1667, 0.6667, 0.1575], ["Si", 0.3333, 0.0, 0.1575], ["Si", 0.1667, 0.1667, 0.1575], ["Si", 0.3333, 0.5, 0.1575], ["Si", 0.5, 0.8333, 0.1575], ["Si", 0.5, 0.3333, 0.1575], ["Si", 0.6667, 0.6667, 0.1575], ["Si", 0.8333, 0.0, 0.1575], ["Si", 0.6667, 0.1667, 0.1575], ["Si", 0.8333, 0.5, 0.1575], ["Si", 0.0, 0.8333, 0.1575], ["Si", 0.0, 0.3333, 0.1575], ["C", 1.0, 0.5, 0.1705], ["C", 0.1667, 0.8333, 0.1705], ["C", 0.0, 0.0, 0.1705], ["C", 0.1667, 0.3333, 0.1705], ["C", 0.3333, 0.6667, 0.1705], ["C", 0.3333, 0.1667, 0.1705], ["C", 0.5, 0.5, 0.1705], ["C", 0.6667, 0.8333, 0.1705], ["C", 0.5, 1.0, 0.1705], ["C", 0.6667, 0.3333, 0.1705], ["C", 0.8333, 0.6667, 0.1705], ["C", 0.8333, 0.1667, 0.1705], ["Si", 1.0, 0.5, 0.21], ["Si", 0.1667, 0.8333, 0.21], ["Si", 0.0, 0.0, 0.21], ["Si", 0.1667, 0.3333, 0.21], ["Si", 0.3333, 0.6667, 0.21], ["Si", 0.3333, 0.1667, 0.21], ["Si", 0.5, 0.5, 0.21], ["Si", 0.6667, 0.8333, 0.21], ["Si", 0.5, 1.0, 0.21], ["Si", 0.6667, 0.3333, 0.21], ["Si", 0.8333, 0.6667, 0.21], ["Si", 0.8333, 0.1667, 0.21], ["C", 0.1667, 0.6667, 0.2232], ["C", 0.3333, 0.0, 0.2232], ["C", 0.1667, 0.1667, 0.2232], ["C", 0.3333, 0.5, 0.2232], ["C", 0.5, 0.8333, 0.2232], ["C", 0.5, 0.3333, 0.2232], ["C", 0.6667, 0.6667, 0.2232], ["C", 0.8333, 0.0, 0.2232], ["C", 0.6667, 0.1667, 0.2232], ["C", 0.8333, 0.5, 0.2232], ["C", 0.0, 0.8333, 0.2232], ["C", 0.0, 0.3333, 0.2232], ["H", 0.1667, 0.6667, 0.2455], ["H", 0.3333, 0.0, 0.2455], ["H", 0.1667, 0.1667, 0.2455], ["H", 0.3333, 0.5, 0.2455], ["H", 0.5, 0.8333, 0.2455], ["H", 0.5, 0.3333, 0.2455], ["H", 0.6667, 0.6667, 0.2455], ["H", 0.8333, 0.0, 0.2455], ["H", 0.6667, 0.1667, 0.2455], ["H", 0.8333, 0.5, 0.2455], ["H", 0.0, 0.8333, 0.2455], ["H", 0.0, 0.3333, 0.2455], ["Zn", 0.6339, 0.5172, 0.9006], ["Zn", 0.5224, 0.3711, 0.7207], ["O", 0.7908, 0.2171, 0.9167], ["Zn", 0.3905, 0.3577, 0.8674], ["O", 0.3869, 0.1606, 0.7168], ["Zn", 0.3504, 0.3428, 0.947], ["Zn", 0.0801, 0.0877, 0.9284], ["Zn", 0.3375, 0.006, 0.9471], ["O", 0.5967, 0.1292, 0.8537], ["Y", 0.2472, 0.4788, 0.9], ["Zn", 0.5153, 0.2364, 0.8384], ["O", 0.72, 0.3947, 0.7197], ["Zn", 0.1977, 0.0911, 0.7334], ["Y", 0.9726, 0.1018, 0.6934], ["O", 0.0145, 0.5087, 0.6057], ["O", 0.436, 0.855, 0.6987], ["O", 0.5002, 0.5149, 0.9653], ["O", 0.7616, 0.9221, 0.7171], ["O", 0.2875, 0.8528, 0.8624], ["Zn", 0.4764, 0.9244, 0.8436], ["O", 0.1734, 0.1706, 0.6672], ["O", 0.2138, 0.0766, 0.7766], ["Zn", 0.4473, 0.0137, 0.7227], ["Zn", 0.735, 0.4344, 0.6785], ["Zn", 0.3878, 0.2487, 0.7784], ["O", 0.8592, 0.3999, 0.656], ["O", 0.4641, 0.0984, 0.6563], ["O", 0.4972, 0.5035, 0.6057], ["Zn", 0.6657, 0.148, 0.9479], ["O", 0.5066, 0.0078, 0.6062], ["Zn", 0.975, 0.6011, 0.8958], ["Zn", 0.0391, 0.7966, 0.6892], ["O", 0.3194, 0.8587, 0.7517], ["Zn", 0.3819, 0.7566, 0.7822], ["Zn", 0.0976, 0.3835, 0.7385], ["O", 0.218, 0.5497, 0.664], ["O", 0.8335, 0.6614, 0.9656], ["O", 0.1623, 0.8313, 0.6052], ["O", 0.2733, 0.443, 0.8573], ["Zn", 0.4949, 0.6872, 0.9475], ["Zn", 0.6759, 0.9407, 0.7512], ["Zn", 0.022, 0.4566, 0.6804], ["O", 0.7512, 0.6382, 0.8089], ["O", 0.8646, 0.4288, 0.8143], ["O", 0.953, 0.2931, 0.7062], ["O", 0.0896, 0.9655, 0.9004], ["Zn", 0.981, 0.2827, 0.9421], ["Y", 0.7174, 0.4661, 0.7795], ["Zn", 0.586, 0.0912, 0.7878], ["O", 0.9257, 0.9365, 0.8413], ["Zn", 0.2723, 0.0212, 0.8819], ["O", 0.6595, 0.3169, 0.9662], ["Y", 0.9729, 0.6537, 0.6321], ["O", 0.9504, 0.6798, 0.8618], ["Zn", 0.3691, 0.555, 0.6891], ["O", 0.2963, 0.1604, 0.851], ["Zn", 0.5103, 0.6771, 0.6231], ["O", 0.4443, 0.709, 0.9089], ["O", 0.988, 0.9879, 0.9629], ["Zn", 0.8746, 0.2533, 0.8117], ["O", 0.835, 0.1638, 0.9677], ["O", 0.1727, 0.3372, 0.9653], ["O", 0.1679, 0.3311, 0.6064], ["Zn", 0.2592, 0.709, 0.7249], ["O", 0.6284, 0.0946, 0.7462], ["Zn", 0.9349, 0.7781, 0.7889], ["Zn", 0.5147, 0.3542, 0.6247], ["O", 0.164, 0.8244, 0.6583], ["O", 0.4177, 0.9258, 0.8048], ["O", 0.0976, 0.2624, 0.9133], ["Zn", 0.6096, 0.7774, 0.8845], ["O", 0.9899, 0.487, 0.9649], ["O", 0.0359, 0.9382, 0.7129], ["O", 0.335, 0.1705, 0.6074], ["Zn", 0.7829, 0.5395, 0.8408], ["O", 0.3242, 0.6629, 0.9662], ["Zn", 0.8195, 0.8103, 0.9447], ["O", 0.0754, 0.637, 0.7052], ["Zn", 0.6266, 0.8866, 0.684], ["O", 0.8884, 0.9205, 0.776], ["Zn", 0.1574, 0.6602, 0.9495], ["O", 0.5051, 0.4291, 0.7622], ["Zn", 0.9186, 0.561, 0.73], ["Zn", 0.039, 0.1216, 0.778], ["Zn", 0.342, 0.8153, 0.9005], ["Y", 0.6841, 0.178, 0.6357], ["Zn", 0.1025, 0.1127, 0.8384], ["Zn", 0.1651, 0.17, 0.6267], ["Zn", 0.176, 0.4975, 0.6236], ["O", 0.2865, 0.5446, 0.729], ["Zn", 0.0421, 0.5466, 0.7906], ["Zn", 0.4766, 0.5891, 0.7474], ["O", 0.402, 0.0134, 0.9097], ["O", 0.7473, 0.0654, 0.7987], ["Zn", 0.3624, 0.1829, 0.6736], ["O", 0.6694, 0.8308, 0.9652], ["O", 0.5434, 0.3941, 0.6647], ["O", 0.0018, 0.0089, 0.6069], ["O", 0.4988, 0.9999, 0.9662], ["Zn", 0.6797, 0.1813, 0.8872], ["O", 0.1741, 0.8349, 0.965], ["O", 0.0911, 0.1972, 0.7404], ["Zn", 0.9234, 0.8476, 0.8772], ["O", 0.1511, 0.6251, 0.9093], ["Zn", 0.8112, 0.4842, 0.9487], ["O", 0.6712, 0.8368, 0.605], ["O", 0.596, 0.4257, 0.8593], ["O", 0.5264, 0.5478, 0.7099], ["O", 0.9444, 0.4266, 0.7573], ["Zn", 0.2562, 0.9234, 0.784], ["Zn", 0.6473, 0.6169, 0.6747], ["O", 0.8432, 0.6583, 0.673], ["O", 0.4236, 0.4185, 0.9081], ["Zn", 0.8304, 0.9935, 0.6242], ["Zn", 0.2962, 0.7676, 0.6689], ["O", 0.7519, 0.7516, 0.9039], ["O", 0.6632, 0.3276, 0.6062], ["O", 0.5615, 0.7616, 0.7719], ["O", 0.3255, 0.1659, 0.9644], ["O", 0.8529, 0.6629, 0.753], ["O", 0.8287, 0.1609, 0.6055], ["O", 0.7877, 0.0387, 0.6616], ["O", 0.5849, 0.8244, 0.8486], ["O", 0.2308, 0.5674, 0.7935], ["Zn", 0.1247, 0.7649, 0.8399], ["Y", 0.7283, 0.8532, 0.8135], ["Zn", 0.8607, 0.8332, 0.7363], ["Zn", 0.2176, 0.4412, 0.8209], ["O", 0.338, 0.6671, 0.606], ["Zn", 0.3275, 0.979, 0.6264], ["O", 0.0641, 0.2387, 0.8123], ["O", 0.5491, 0.2491, 0.7981], ["O", 0.0891, 0.7502, 0.8009], ["Zn", 0.7911, 0.2611, 0.7298], ["O", 0.5325, 0.701, 0.6632], ["O", 0.8288, 0.6671, 0.6053], ["O", 0.79, 0.4918, 0.9099]]}, "definitions": "The barrier for holes is the channel's valence edge less the insulator's, and that for electrons is the insulator's conduction edge less the channel's. By our own rule, the glass's valence edge passes over one filled level for every 20 anions, which in oxides usually puts it 0.2 to 0.7 eV under the highest, and with nitrogen can put it further. Its conduction edge passes over up to as many empty levels that are spread over fewer than ten atoms.", "run_times": ["r²SCAN and HSE06 on the channel's crystal (8 atoms): 8 s on 16 vCPUs (Intel Xeon).", "melt, quench and vibrations of the glass with PET-MAD, 6 runs (131 atoms): 2,338 to 2,551 s each on 4 vCPUs (AMD EPYC).", "r²SCAN relaxation of the glass in the DFT code, 6 runs (131 atoms): 335 to 768 s each on 16 vCPUs (Intel Xeon).", "levels of the glass in the DFT code, once with HSE06 and twice with dielectric-dependent PBE0, 6 runs (131 atoms): 613 to 1,417 s each on 16 vCPUs (AMD EPYC, Intel Xeon).", "melt and quench of the insulator on the channel with PET-MAD, 10 runs (305 atoms): 718 to 2,008 s each on 16 vCPUs (AMD EPYC, Intel Xeon).", "r²SCAN relaxation of the stack in the DFT code, 10 runs (401 atoms): 384 to 842 s each on 16 vCPUs (Intel Xeon)."]}